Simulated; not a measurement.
{"formula": "Ca4Ga2Ge5", "space_group": "P2/m", "property": "Bader charges", "method": {"name": "r²SCAN, with Bader's analysis of the density", "program": "our DFT code", "known_error": "In our tests on over 100 crystals, our DFT code's and VASP's mean charges of an element differed by 0.01 e in the median, and by about 0.3 e at most, in perchlorates, where our DFT code's match a calculation with all the electrons."}, "notes": ["Sites are numbered by element in the order of the structure's list, and are given only where an element's atoms differ by 0.05 e or more.", "A Bader charge is not an oxidation state: in a salt it's usually smaller, and in an alloy it also counts how the atoms share the space.", "Our own script averages the atoms' charges, and gives any maximum of the density on a bond between two like atoms of a non-metal or metalloid to those atoms.", "Electrons between the atoms, as in an electride, count as an atom's unless the density has a maximum there."], "structure": {"cell": {"a": 7.108, "b": 4.426, "c": 8.056, "beta": 92.44}, "sites": [["Ca", "2m", 0.2292, 0, 0.3612], ["Ca", "2m", 0.2677, 0, 0.8703], ["Ga", "2n", 0.4194, 0.5, 0.6257], ["Ge", "1b", 0, 0.5, 0], ["Ge", "2n", 0.0772, 0.5, 0.6481], ["Ge", "2n", 0.3883, 0.5, 0.1148]], "relaxed_in": "r²SCAN", "starting_structure": "a calculated one from the Alexandria database"}, "values": {"mean_charges_e": {"Ca": 1.39, "Ga": -0.48, "Ge": -0.92}, "charges_of_unlike_sites_e": {"Ge1": -0.62, "Ge2": -0.98, "Ge3": -1.0}, "mean_basin_volumes_Å3": {"Ca": 14.7, "Ga": 24.4, "Ge": 29.1}}, "ground_state": {"method": "r²SCAN", "program": "our DFT code", "energy_above_hull_meV_per_atom": 62, "magnetic_order": "none"}, "run_times": {"this_property": ["Our DFT code, r²SCAN single point with Bader charges (11 atoms, 336 k-points): 18 s on 16 vCPUs (AMD EPYC)."]}}